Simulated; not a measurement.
{"conductor": "Ir (fcc)", "space_group": "Fm-3m (225)", "shape": "a free-standing (110) film", "atoms_in_the_bare_cut's_repeat": "Ir22", "nominal_thickness_nm_at_r²SCAN's_lattice": 3.0, "series": ["The (110) films of Ir (fcc)", "Conductors' bare films of about 3 nm in thickness"], "about": "The ballistic conductance counts the channels that are open along the current, with the atoms at rest. It's the most that this perfect periodic structure could pass, with ideal contacts, and isn't a resistivity: a real line conducts far less once it's longer than a mean free path, and roughness can scatter its surface's states most.", "method": "Plane-wave PAW DFT in VASP, in r²SCAN, PBEsol, RPBE and PBEsol+SOC, at 450 eV, with the datasets Ir, about 15 Å of vacuum and no dipole correction. The structure is r²SCAN's, and in PBEsol and RPBE it's scaled evenly to that method's own bulk volume, without being relaxed again. PBEsol+SOC adds spin–orbit coupling to PBEsol's converged potential, without further self-consistency. The self-consistent run, which gives the work function, has a Gaussian smearing of 0.06 eV, and k-points that span 60 Å or more. In its fixed potential we took the bands and their slopes at 204 k-points in r²SCAN. Our own script then continued each level linearly across its cell of that mesh, found the chemical potential at 300 K, and averaged the number of open channels over the electrons' energies. The bulk's values are calculated likewise, along the same direction. The nominal thickness is that of a layer that holds the conductor's atoms at the bulk's mean volume for an atom. The excess energy is at 0 K, over as much of the bulk crystal as its atoms make. 1 fΩ m² is 10⁻¹⁵ Ω m², and one quantum is 77.5 µS.", "structure_found_by": "It's a flat cut through the crystal. It keeps r²SCAN's bulk lattice along its plane, in the shortest repeat. PBEsol relaxed all its atoms, both as cut and from a shaken start with no symmetry. The shaken one ended no lower, to within 7 meV, so r²SCAN then relaxed the other. Longer repeats and other packings weren't searched, so it needn't be the lowest form, and a real film might reconstruct or break up. r²SCAN's relaxation has 0.1 eV of smearing, and k-points that span 40 Å or more. With those it also tried a start with parallel moments and one with mixed signs. No moment of 0.1 μB stayed that lowers the cell by 3 meV, so the final runs start with no spin.", "tests": "Our sums gave free electrons' exact conductance within 1% in one, two and three dimensions, but they can miscount at a node or a small gap, usually upwards, unless the mesh there is very fine. Several metals' bulk conductances are within about 1% of those that a second code, our DFT code, gave by another method, and CoSi's and CuAl2's within 3%. A finer mesh moved most tested bulks' by at most about 1%. In seven films, of Cu, Ru, Mo, NiAl, MoP, CoSi and NbAs, a cutoff of 600 eV, 5 Å more vacuum, denser k-points or a finer mesh for the bands moved r²SCAN's conductance by at most 1.1%, its excess energy by 0.4% and its work function by 0.03 eV (0.7%). ", "lab_check": "The conductance hasn't been checked against measurements. The work functions missed our check, on 24 clean faces of ten elements, in films of 1.5 nm or more, against Derry, Kern and Worth's recommended values (as arXiv:1902.07811 quotes them). On average r²SCAN's were 0.28 eV (5.9%) off, PBEsol's 0.20 eV (4.2%) and RPBE's 0.41 eV (8.7%), mostly too low, where our mark was 5%. Their changes between faces were 38 to 43% off, against a mark of 35%, though about 89% had the right sign.", "results": {"r²SCAN": {"ballistic_conductance_along": {"[1-10]": {"in_quanta_of_2e2_over_h_per_nm_of_width": 58.8, "per_area_of_the_cross_section_per_fOhm_m2": 1.52, "the_bulk's_per_fOhm_m2": 2.01, "over_the_bulk's": 0.758, "quanta_with_the_chemical_potential_shifted_by_eV": {"-0.2": 57.6, "-0.1": 57.8, "+0.1": 60.4, "+0.2": 62.4}, "conductivity_over_the_bulk's_if_all_states_had_one_lifetime": 0.609}, "[001]": {"in_quanta_of_2e2_over_h_per_nm_of_width": 48.6, "per_area_of_the_cross_section_per_fOhm_m2": 1.26, "the_bulk's_per_fOhm_m2": 2.02, "over_the_bulk's": 0.621, "quanta_with_the_chemical_potential_shifted_by_eV": {"-0.2": 46.1, "-0.1": 48.5, "+0.1": 50.9, "+0.2": 52.6}, "conductivity_over_the_bulk's_if_all_states_had_one_lifetime": 0.387}}, "density_of_states_at_the_chemical_potential_per_eV_and_atom_of_the_conductor": 0.971, "the_bulk's_density_of_states": 0.876, "work_function_eV": 4.92, "excess_energy_eV_per_atom": 0.186, "excess_energy_per_nominal_surface_J_m2": 3.12}, "PBEsol": {"lengths_scaled_by": 0.9951, "ballistic_conductance_along": {"[1-10]": {"in_quanta_of_2e2_over_h_per_nm_of_width": 59.0, "per_area_of_the_cross_section_per_fOhm_m2": 1.53, "the_bulk's_per_fOhm_m2": 2.04, "over_the_bulk's": 0.751, "quanta_with_the_chemical_potential_shifted_by_eV": {"-0.2": 57.6, "-0.1": 58.5, "+0.1": 61.6, "+0.2": 62.7}, "conductivity_over_the_bulk's_if_all_states_had_one_lifetime": 0.606}, "[001]": {"in_quanta_of_2e2_over_h_per_nm_of_width": 50.3, "per_area_of_the_cross_section_per_fOhm_m2": 1.31, "the_bulk's_per_fOhm_m2": 2.06, "over_the_bulk's": 0.635, "quanta_with_the_chemical_potential_shifted_by_eV": {"-0.2": 47.4, "-0.1": 49.8, "+0.1": 52.3, "+0.2": 53.1}, "conductivity_over_the_bulk's_if_all_states_had_one_lifetime": 0.399}}, "density_of_states_at_the_chemical_potential_per_eV_and_atom_of_the_conductor": 0.987, "the_bulk's_density_of_states": 0.895, "work_function_eV": 5.04, "excess_energy_eV_per_atom": 0.197, "excess_energy_per_nominal_surface_J_m2": 3.34}, "RPBE": {"lengths_scaled_by": 1.0091, "ballistic_conductance_along": {"[1-10]": {"in_quanta_of_2e2_over_h_per_nm_of_width": 58.4, "per_area_of_the_cross_section_per_fOhm_m2": 1.5, "the_bulk's_per_fOhm_m2": 1.99, "over_the_bulk's": 0.75, "quanta_with_the_chemical_potential_shifted_by_eV": {"-0.2": 56.9, "-0.1": 57.7, "+0.1": 61.1, "+0.2": 62.4}, "conductivity_over_the_bulk's_if_all_states_had_one_lifetime": 0.603}, "[001]": {"in_quanta_of_2e2_over_h_per_nm_of_width": 49.5, "per_area_of_the_cross_section_per_fOhm_m2": 1.27, "the_bulk's_per_fOhm_m2": 2.01, "over_the_bulk's": 0.631, "quanta_with_the_chemical_potential_shifted_by_eV": {"-0.2": 46.5, "-0.1": 49.4, "+0.1": 51.6, "+0.2": 53.3}, "conductivity_over_the_bulk's_if_all_states_had_one_lifetime": 0.395}}, "density_of_states_at_the_chemical_potential_per_eV_and_atom_of_the_conductor": 1.07, "the_bulk's_density_of_states": 0.967, "work_function_eV": 4.78, "excess_energy_eV_per_atom": 0.159, "excess_energy_per_nominal_surface_J_m2": 2.62}, "PBEsol+SOC": {"lengths_scaled_by": 0.9951, "ballistic_conductance_along": {"[1-10]": {"in_quanta_of_2e2_over_h_per_nm_of_width": 53.2, "per_area_of_the_cross_section_per_fOhm_m2": 1.38, "the_bulk's_per_fOhm_m2": 1.94, "over_the_bulk's": 0.712, "quanta_with_the_chemical_potential_shifted_by_eV": {"-0.2": 51.8, "-0.1": 53.0, "+0.1": 54.2, "+0.2": 54.9}, "conductivity_over_the_bulk's_if_all_states_had_one_lifetime": 0.571}, "[001]": {"in_quanta_of_2e2_over_h_per_nm_of_width": 40.8, "per_area_of_the_cross_section_per_fOhm_m2": 1.06, "the_bulk's_per_fOhm_m2": 1.95, "over_the_bulk's": 0.545, "quanta_with_the_chemical_potential_shifted_by_eV": {"-0.2": 38.5, "-0.1": 40.1, "+0.1": 41.5, "+0.2": 41.8}, "conductivity_over_the_bulk's_if_all_states_had_one_lifetime": 0.304}}, "density_of_states_at_the_chemical_potential_per_eV_and_atom_of_the_conductor": 1.01, "the_bulk's_density_of_states": 0.91}}, "agreement_on_the_conductance_per_area": {"[1-10]": {"range_across_methods_as_percent_of_their_mean": 10, "it_is": "below the bulk's in every method"}, "[001]": {"range_across_methods_as_percent_of_their_mean": 20, "it_is": "below the bulk's in every method"}}, "inside_the_film": {"about": "In r²SCAN. The shares of the conductance along [1-10] weigh each state by its projections on the atoms' spheres, which favour d orbitals.", "layers": 22, "spacings_of_the_top_layers_in_the_bulk_and_here_A": [[1.362, 1.175], [1.362, 1.433], [1.362, 1.357]], "percent_of_the_conductance_by_layer_from_the_top": [["Ir", 6.6], ["Ir", 5.4], ["Ir", 3.9], ["Ir", 4.1], ["Ir", 4.2], ["Ir", 4.1], ["Ir", 4.4], ["Ir", 4.4], ["Ir", 4.3], ["Ir", 4.4], ["Ir", 4.4], ["Ir", 4.4], ["Ir", 4.4], ["Ir", 4.3], ["Ir", 4.4], ["Ir", 4.4], ["Ir", 4.1], ["Ir", 4.2], ["Ir", 4.1], ["Ir", 3.9], ["Ir", 5.4], ["Ir", 6.6]], "surface_states": {"about": "States with over three quarters of their weight within 5 Å of the outermost atoms. We haven't tested which of them are topological.", "percent_of_the_conductance": 6, "percent_of_the_atoms_that_lie_there": 36}}, "structure_in_r²SCAN": {"repeat_A": [[2.724, 0.0, 0.0], [0.0, 3.8524, 0.0]], "currents'_directions": {"[1-10]": [1.0, 0.0, 0.0], "[001]": [0.0, 1.0, 0.0]}, "atoms_A": [["Ir", 1.362, 1.926, 7.633], ["Ir", 0.0, 0.0, 8.807], ["Ir", 1.362, 1.926, 10.241], ["Ir", 0.0, 0.0, 11.598], ["Ir", 1.362, 1.926, 12.925], ["Ir", 0.0, 0.0, 14.303], ["Ir", 1.362, 1.926, 15.677], ["Ir", 0.0, 0.0, 17.022], ["Ir", 1.362, 1.926, 18.4], ["Ir", 0.0, 0.0, 19.762], ["Ir", 1.362, 1.926, 21.113], ["Ir", 0.0, 0.0, 22.487], ["Ir", 1.362, 1.926, 23.838], ["Ir", 0.0, 0.0, 25.2], ["Ir", 1.362, 1.926, 26.578], ["Ir", 0.0, 0.0, 27.923], ["Ir", 1.362, 1.926, 29.297], ["Ir", 0.0, 0.0, 30.675], ["Ir", 1.362, 1.926, 32.002], ["Ir", 0.0, 0.0, 33.359], ["Ir", 1.362, 1.926, 34.793], ["Ir", 0.0, 0.0, 35.967]]}, "run_times": ["r²SCAN relaxation of a bulk crystal, in VASP, 2 runs (1 atoms): 13 to 29 s each on 16 vCPUs (AMD EPYC).", "r²SCAN bands of a bulk crystal, in VASP (1 atoms): 200 s on 16 vCPUs (AMD EPYC).", "PBEsol relaxation of a bulk crystal, in VASP, 2 runs (1 atoms): 6 to 26 s each on 16 vCPUs (AMD EPYC).", "PBEsol bands of a bulk crystal, in VASP (1 atoms): 95 s on 16 vCPUs (AMD EPYC).", "RPBE relaxation of a bulk crystal, in VASP, 2 runs (1 atoms): 7 to 15 s each on 16 vCPUs (AMD EPYC).", "RPBE bands of a bulk crystal, in VASP (1 atoms): 379 s on 16 vCPUs (AMD EPYC).", "PBEsol bands with spin–orbit coupling of a bulk crystal, in VASP (1 atoms): 740 s on 16 vCPUs (AMD EPYC).", "PBEsol relaxation of a film, in VASP, 2 runs (22 atoms): 2,298 to 2,971 s each on 16 vCPUs (AMD EPYC).", "r²SCAN relaxation of a film, in VASP (22 atoms): 5,810 s on 16 vCPUs (AMD EPYC).", "r²SCAN single point of a film, in VASP, 2 runs (22 atoms): 5,581 to 24,312 s each on 16 vCPUs (AMD EPYC).", "r²SCAN bands of a film, in VASP (22 atoms): 8,074 s on 16 vCPUs (Intel Xeon).", "r²SCAN single point of a bulk crystal, in VASP (1 atoms): 80 s on 16 vCPUs (AMD EPYC).", "PBEsol bands of a film, in VASP (22 atoms): 2,693 s on 16 vCPUs (AMD EPYC).", "PBEsol single point of a bulk crystal, in VASP (1 atoms): 35 s on 16 vCPUs (Intel Xeon).", "RPBE bands of a film, in VASP (22 atoms): 2,803 s on 16 vCPUs (Intel Xeon).", "RPBE single point of a bulk crystal, in VASP (1 atoms): 23 s on 16 vCPUs (Intel Xeon).", "PBEsol bands with spin–orbit coupling of a film, in VASP (22 atoms): 10,374 s on 16 vCPUs (Intel Xeon)."]}